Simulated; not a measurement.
{"formula": "OsP4", "space_group": "P2_1/c", "property": "infrared spectrum", "method": {"name": "r²SCAN, from the harmonic vibrations at Γ and the Born charges", "program": "dft", "known_error": "In our tests of r²SCAN on 200 measured infrared and Raman lines of 41 crystals, half of the frequencies were within 1.6% and nine in ten within 7%, soft ones worst, but no intensity was compared with a measurement."}, "notes": ["By symmetry, the optical modes are 6Ag + 6Bg, seen in Raman spectra alone; and 8Au + 7Bu, seen in infrared spectra alone.", "Only a few kinds of bond are examined in naming a mode's motion, so it may also stretch others.", "The lines are at their harmonic, transverse frequencies. Stability away from Γ wasn't calculated. Intensities are areas, averaged over directions and for a mole of the formula as it's written. A relative one has the largest as 100, and is null where symmetry forbids the line. Brackets give the direction of the field that is absorbed. Only the main shares of the kinetic energy are given.", "The values leave out spin–orbit coupling."], "caution": "The crystal's structure or ground state is in some doubt; see the notes after the results.", "structure": {"cell": {"a": 4.708, "b": 4.694, "c": 7.122, "beta": 99.64}, "sites": [["Os", "2a", 0, 0, 0], ["P", "4e", 0.2162, 0.19, 0.7486], ["P", "4e", 0.378, 0.6516, 0.0891]], "relaxed_in": "r²SCAN", "starting_structure": "a calculated one from the Materials Project"}, "values": {"infrared_active_lines": 15, "strongest_line_cm-1": 235, "its_intensity_km_per_mol": 297, "total_intensity_km_per_mol": 1334, "highest_polar_longitudinal_frequency_cm-1": 523, "lines": [{"frequency_cm-1": 141, "symmetry": "Au (∥ b)", "relative_intensity": 12, "raman_active": false, "kinetic_energy": "Os 92%"}, {"frequency_cm-1": 149, "symmetry": "Bu (⊥ b)", "relative_intensity": 4, "raman_active": false, "kinetic_energy": "Os 96%"}, {"frequency_cm-1": 175, "symmetry": "Au (∥ b)", "relative_intensity": 2, "raman_active": false, "kinetic_energy": "Os 88%"}, {"frequency_cm-1": 205, "symmetry": "Au (∥ b)", "relative_intensity": 46, "raman_active": false, "kinetic_energy": "P 65%, Os 35%"}, {"frequency_cm-1": 220, "symmetry": "Ag", "relative_intensity": null, "raman_active": true, "kinetic_energy": "P 100%"}, {"frequency_cm-1": 235, "symmetry": "Bu (⊥ b)", "relative_intensity": 100, "raman_active": false, "kinetic_energy": "P 76%, Os 24%"}, {"frequency_cm-1": 247, "symmetry": "Bu (⊥ b)", "relative_intensity": 75, "raman_active": false, "kinetic_energy": "P 66%, Os 34%"}, {"frequency_cm-1": 248, "symmetry": "Bg", "relative_intensity": null, "raman_active": true, "kinetic_energy": "P 100%"}, {"frequency_cm-1": 255, "symmetry": "Au (∥ b)", "relative_intensity": 36, "raman_active": false, "kinetic_energy": "P 89%"}, {"frequency_cm-1": 291, "symmetry": "Bu (⊥ b)", "relative_intensity": 66, "raman_active": false, "kinetic_energy": "P 81%, Os 19%"}, {"frequency_cm-1": 309, "symmetry": "Bg", "relative_intensity": null, "raman_active": true, "kinetic_energy": "P 100%"}, {"frequency_cm-1": 313, "symmetry": "Ag", "relative_intensity": null, "raman_active": true, "kinetic_energy": "P 100%"}, {"frequency_cm-1": 313, "symmetry": "Au (∥ b)", "relative_intensity": 2, "raman_active": false, "kinetic_energy": "P 98%"}, {"frequency_cm-1": 360, "symmetry": "Au (∥ b)", "relative_intensity": 39, "raman_active": false, "kinetic_energy": "P 89%"}, {"frequency_cm-1": 370, "symmetry": "Bu (⊥ b)", "relative_intensity": 43, "raman_active": false, "kinetic_energy": "P 95%"}, {"frequency_cm-1": 374, "symmetry": "Ag", "relative_intensity": null, "raman_active": true, "kinetic_energy": "P 100%"}, {"frequency_cm-1": 386, "symmetry": "Bg", "relative_intensity": null, "raman_active": true, "kinetic_energy": "P 100%", "motion": "stretches P–P"}, {"frequency_cm-1": 389, "symmetry": "Ag", "relative_intensity": null, "raman_active": true, "kinetic_energy": "P 100%", "motion": "stretches P–P"}, {"frequency_cm-1": 461, "symmetry": "Bg", "relative_intensity": null, "raman_active": true, "kinetic_energy": "P 100%"}, {"frequency_cm-1": 463, "symmetry": "Au (∥ b)", "relative_intensity": 0, "raman_active": false, "kinetic_energy": "P 100%", "motion": "stretches P–P"}, {"frequency_cm-1": 493, "symmetry": "Bg", "relative_intensity": null, "raman_active": true, "kinetic_energy": "P 100%", "motion": "stretches P–P"}, {"frequency_cm-1": 496, "symmetry": "Bu (⊥ b)", "relative_intensity": 21, "raman_active": false, "kinetic_energy": "P 100%", "motion": "stretches P–P"}, {"frequency_cm-1": 499, "symmetry": "Ag", "relative_intensity": null, "raman_active": true, "kinetic_energy": "P 100%", "motion": "stretches P–P"}, {"frequency_cm-1": 509, "symmetry": "Bu (⊥ b)", "relative_intensity": 3, "raman_active": false, "kinetic_energy": "P 100%", "motion": "stretches P–P"}, {"frequency_cm-1": 514, "symmetry": "Ag", "relative_intensity": null, "raman_active": true, "kinetic_energy": "P 100%", "motion": "stretches P–P"}, {"frequency_cm-1": 523, "symmetry": "Au (∥ b)", "relative_intensity": 0, "raman_active": false, "kinetic_energy": "P 100%", "motion": "stretches P–P"}, {"frequency_cm-1": 532, "symmetry": "Bg", "relative_intensity": null, "raman_active": true, "kinetic_energy": "P 100%", "motion": "stretches P–P"}]}, "ground_state": {"method": "r²SCAN", "program": "dft", "energy_above_hull_meV_per_atom": 17, "magnetic_order": "none"}, "notes_on_the_results": {"notes": ["The Born charges, as means over directions and each element's atoms, are −5.63 for Os and 1.41 for P. A line's dipole needn't follow from the mean Born charges, since their principal values run from 0.47 to 2.07 for P.", "The remaining notes are on the crystal's structure and ground state.", "The crystal lies 17 meV per atom above another structure of this formula, one from the Materials Project in space group P-1.", "At its size, the gap in r²SCAN is typically 20 to 40% too narrow, by our tests, and can be under half the real one."]}, "run_times": {"this_property": ["r²SCAN DFPT Γ-point phonons, permittivity and Born charges with their ground state (10 atoms, 160 k-points, further k-points of its own for the field's response): 57 s on 16 vCPUs (Intel Xeon)."]}}